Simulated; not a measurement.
{"material": "Fe(110) on WO₃(010) (monoclinic tungsten trioxide structure)", "family": "metal films on oxides and halides", "design": {"metal": "Fe(110)", "substrate": "WO3(010)"}, "interface": "Fe(110) on WO₃(010) (monoclinic tungsten trioxide structure)", "metal_structure": "bcc", "model": "A clean film on a clean face, at 0 K. It is strained to a common cell with at least six of its atoms to a layer, and never to a smaller one or a multiple of that, even where the two lattices match, so it usually meets the face at many different sites. The work of adhesion is the work to part them, or twice the metal's surface energy if that is less. The contact angle follows from it by the Young–Dupré equation.", "method": "r²SCAN+rVV10 with PAW at 450 eV, in the DFT code. The learned potential PET-MAD searched for the face's reconstruction and the film's placing, and DFT relaxed the lowest that it found, with the ceramic's lower half held and the film's outer layers rigid. There is no dipole correction. Each material's crystal and surface energy, and an insulator's band edges, were calculated once beforehand, and aren't among this design's timed runs.", "check_against_measurements": {"summary": "The work of adhesion was compared with published wetting, mostly read at second hand (Harding 1970, Ogino 1973, Li 1992, Gladkikh 2015, and others). Nearly all is of liquid drops, whose works were divided by 0.78, the median ratio of the liquids' measured tensions to the calculated surface energies. On 46 pairs, changes were 0.73 J/m² off, against 0.84 for predicting none, but changes of substrate alone were no better than predicting none, and Fe, Co and Ni on silica came out about 1 J/m² too low. So the least change is supported only for a change of metal. A single contact angle, fitted to all pairs, does better, at 0.60. Pairs that reacted in the laboratory were left out, though some are allowed here, such as Ti on MgO. The angle was not scored, and the height and the barrier are unchecked. Three pairs that were found later, on Y₂O₃ and BaTiO₃, were missed by 0.4 to 0.6 J/m², and leave those figures nearly as they are. Only 16 of the listed crystals were compared, so the rest are unchecked, as are films of Sb, Bi and compounds.", "properties": {"work of adhesion": {"bar": "missed, with an error in a change of 0.73 J/m² where at most 0.45 was allowed, and 73% of signs right where 80% were needed", "least_change_taken_as_resolved": "0.8 J/m²"}}, "failed": {"a work of adhesion's change between two substrates": "an error in a change of 0.68 J/m², against a bar of 0.45 and 0.60 for predicting no change"}}, "warnings": ["A barrier below about 1 eV may be no barrier at all, since r²SCAN's Fermi level stops near its own conduction edge, which lies up to 0.8 eV below HSE06's.", "PET-MAD has no spin and distorts iron films, so this placing is little better than random. A defect left in the film can lower the work by about 0.25 J/m².", "The pair was screened for reactions by a potential with no spin, which can miss this metal's.", "There is no Hubbard U, and no spin unless the metal is a magnet, so electrons that pass to the oxide's cations are poorly described."], "caution": "Some of these results are doubtful; see the notes after them.", "work_of_adhesion_J_per_m2": 1.47, "work_to_part_J_per_m2": 1.47, "work_to_part_before_sides_relax_J_per_m2": 3.56, "work_to_part_by_PET_MAD_J_per_m2": 1.73, "given_back_as_sides_relax_J_per_m2": {"film": 0.23, "ceramic": 1.86}, "contact_angle_degrees": 119, "metal_surface_energy_J_per_m2": 2.84, "ceramic_surface_energy_mean_of_both_faces_J_per_m2": 0.78, "first_layer_above_highest_ceramic_atom_angstrom": 0.77, "first_layer_to_nearest_ceramic_atom": {"Fe–O": {"least_angstrom": 1.86, "mean_angstrom": 2.13, "film_atoms": 9, "film_atoms_near_the_least": 7, "near_means_within_angstrom": 0.35}, "Fe–W": {"least_angstrom": 2.69, "mean_angstrom": 3.1, "film_atoms": 9, "film_atoms_near_the_least": 4, "near_means_within_angstrom": 0.35}}, "in_the_top_angstrom_of_a_cell_of_the_bare_face": "2 O", "area_angstrom2": 55.4, "film_principal_strains": [0.0486, 0.0192], "angle_as_laid_between_film_shortest_in_plane_bond_and_face_shortest_repeat_degrees": 19.4, "k_mesh": [4, 4, 1], "electron_barrier_with_HSE06_edges_eV": -0.04, "ceramic_HSE06_gap_on_its_mesh_eV": 3.1, "barrier_range_over_the_middle_atoms_eV": 0.95, "barrier_definition": "The bulk's HSE06 conduction edge, lined up on the electrostatic potential at the slab's middle atoms, less the slab's r²SCAN+rVV10 Fermi level. The range is the span of those atoms' line-ups. That span is between single sites of a thin, relaxed slab, and isn't the mean's error. In 173 test designs the innermost atoms alone moved the mean by at most about 0.25 eV.", "bulk_HSE06_and_r2SCAN_edges_seconds_on_16_CPUs": 1172, "crystals": ["WO₃ is indexed in P21/c, with a = 7.277 Å, b = 7.432 Å, c = 10.402 Å, β = 132.9°, as DFT relaxed it. It started from the Crystallography Open Database's entry 2106382, which PET-MAD relaxed first."], "structure_relaxed_by_PET_MAD": {"cell_angstrom": [[-4.955, 5.329, 0.0], [-5.446, -5.329, 0.0], [0.0, 0.0, 32.485]], "elements": ["O", "O", "O", "O", "O", "W", "O", "W", "W", "O", "W", "O", "O", "O", "O", "O", "O", "O", "O", "O", "O", "W", "O", "W", "W", "O", "W", "O", "O", "O", "O", "O", "O", "O", "O", "O", "O", "W", "O", "W", "W", "O", "W", "O", "O", "O", "O", "O", "O", "O", "O", "O", "O", "W", "O", "W", "W", "O", "W", "O", "O", "O", "O", "O", "Fe", "Fe", "Fe", "Fe", "Fe", "Fe", "Fe", "Fe", "Fe", "Fe", "Fe", "Fe", "Fe", "Fe", "Fe", "Fe", "Fe", "Fe", "Fe", "Fe", "Fe", "Fe", "Fe", "Fe", "Fe", "Fe", "Fe", "Fe", "Fe", "Fe", "Fe", "Fe", "Fe", "Fe", "Fe", "Fe"], "positions_angstrom": [[-7.886, 0.267, 5.506], [-4.631, 2.788, 5.5], [-6.612, -3.973, 7.449], [-1.372, -1.205, 7.168], [-6.393, -1.299, 7.172], [-2.588, -0.074, 7.977], [-6.269, 1.454, 7.33], [-5.461, -2.696, 7.947], [-4.825, 2.874, 7.171], [-3.939, -1.248, 7.955], [-7.607, 0.231, 7.167], [-3.675, 1.396, 7.634], [-3.988, -3.794, 7.674], [-9.043, -1.163, 7.599], [-5.77, -2.612, 9.642], [-2.152, -0.018, 9.65], [-7.35, 0.025, 9.49], [-5.255, 2.887, 9.48], [-4.104, -1.154, 11.272], [-3.635, 1.543, 11.218], [-3.922, -3.795, 11.185], [-2.76, -0.066, 11.748], [-9.214, -1.071, 11.279], [-5.391, -2.744, 11.793], [-4.925, 2.899, 11.188], [-6.543, -4.106, 11.836], [-7.568, 0.192, 11.204], [-6.404, 3.903, 11.801], [-6.691, -1.37, 11.801], [-6.222, 1.307, 11.624], [-4.888, -2.607, 13.429], [-2.996, 0.11, 13.436], [-8.197, 0.11, 13.567], [-4.643, 2.722, 13.574], [-6.411, -4.072, 15.079], [-1.58, -1.46, 15.055], [-6.684, -1.499, 15.222], [-2.361, 0.206, 15.348], [-6.265, 1.15, 15.235], [-5.141, -2.464, 15.682], [-5.172, 2.562, 15.216], [-4.051, -1.08, 15.698], [-7.965, -0.109, 15.26], [-3.62, 1.5, 15.71], [-3.852, -3.778, 15.718], [-9.357, -1.157, 15.665], [-5.513, -2.625, 17.462], [-1.907, 0.045, 17.199], [-7.603, -0.103, 17.417], [-5.457, 2.805, 17.313], [-3.91, -1.005, 18.735], [-3.442, 1.673, 18.61], [-8.617, 1.677, 19.282], [-2.346, 0.177, 18.951], [-9.439, -1.022, 19.332], [-5.04, -2.322, 19.407], [-5.032, 2.602, 19.036], [-6.286, -4.154, 19.588], [-7.778, -0.06, 19.182], [-6.528, 3.811, 19.561], [-6.872, -1.683, 19.639], [-6.011, 0.964, 19.291], [-4.948, -0.979, 20.907], [-2.983, 0.686, 20.843], [-10.198, 2.831, 21.988], [-8.296, 1.522, 21.196], [-10.91, 6.037, 21.212], [-11.647, 0.979, 21.526], [-9.747, -0.675, 21.274], [-12.386, 4.004, 21.57], [-8.242, 4.33, 21.703], [-11.659, -2.214, 21.318], [-14.308, 2.211, 21.54], [-10.097, 4.719, 23.217], [-7.698, 2.77, 23.213], [-5.433, 1.915, 23.214], [-11.987, 2.488, 23.345], [-9.618, 0.944, 23.096], [-7.312, 0.341, 23.142], [-13.513, 0.681, 23.262], [-11.38, -0.743, 23.098], [-9.054, -1.553, 23.234], [-10.339, 2.695, 24.966], [-8.082, 1.51, 24.966], [-10.78, 5.655, 24.966], [-12.154, 0.918, 24.966], [-9.897, -0.266, 24.966], [-12.596, 3.879, 24.966], [-8.524, 4.471, 24.966], [-11.713, -2.042, 24.966], [-14.411, 2.102, 24.966], [-10.56, 4.175, 26.985], [-8.303, 2.991, 26.985], [-6.046, 1.806, 26.985], [-12.375, 2.398, 26.985], [-10.118, 1.214, 26.985], [-7.861, 0.03, 26.985], [-14.19, 0.622, 26.985], [-11.934, -0.562, 26.985], [-9.677, -1.746, 26.985]]}, "structure_relaxed_by_DFT": {"cell_angstrom": [[-4.955, 5.329, 0.0], [-5.446, -5.329, 0.0], [0.0, 0.0, 32.485]], "elements": ["O", "O", "O", "O", "O", "W", "O", "W", "W", "O", "W", "O", "O", "O", "O", "O", "O", "O", "O", "O", "O", "W", "O", "W", "W", "O", "W", "O", "O", "O", "O", "O", "O", "O", "O", "O", "O", "W", "O", "W", "W", "O", "W", "O", "O", "O", "O", "O", "O", "O", "O", "O", "O", "W", "O", "W", "W", "O", "W", "O", "O", "O", "O", "O", "Fe", "Fe", "Fe", "Fe", "Fe", "Fe", "Fe", "Fe", "Fe", "Fe", "Fe", "Fe", "Fe", "Fe", "Fe", "Fe", "Fe", "Fe", "Fe", "Fe", "Fe", "Fe", "Fe", "Fe", "Fe", "Fe", "Fe", "Fe", "Fe", "Fe", "Fe", "Fe", "Fe", "Fe", "Fe", "Fe"], "positions_angstrom": [[-7.886, 0.267, 5.506], [-4.631, 2.788, 5.5], [-6.612, -3.973, 7.449], [-1.372, -1.205, 7.168], [-6.393, -1.299, 7.172], [-2.588, -0.074, 7.977], [-6.269, 1.454, 7.33], [-5.461, -2.696, 7.947], [-4.825, 2.874, 7.171], [-3.939, -1.248, 7.955], [-7.607, 0.231, 7.167], [-3.675, 1.396, 7.634], [-3.988, -3.794, 7.674], [-9.043, -1.163, 7.599], [-5.77, -2.612, 9.642], [-2.152, -0.018, 9.65], [-7.35, 0.025, 9.49], [-5.255, 2.887, 9.48], [-4.104, -1.154, 11.272], [-3.635, 1.543, 11.218], [-3.922, -3.795, 11.185], [-2.76, -0.066, 11.748], [-9.214, -1.071, 11.279], [-5.391, -2.744, 11.793], [-4.925, 2.899, 11.188], [-6.543, -4.106, 11.836], [-7.568, 0.192, 11.204], [-6.404, 3.903, 11.801], [-6.691, -1.37, 11.801], [-6.222, 1.307, 11.624], [-4.888, -2.607, 13.429], [-2.996, 0.11, 13.436], [-8.197, 0.11, 13.567], [-4.643, 2.722, 13.574], [-6.426, -4.093, 15.171], [-1.581, -1.456, 15.056], [-6.718, -1.509, 15.256], [-2.38, 0.181, 15.476], [-6.256, 1.13, 15.152], [-5.149, -2.471, 15.685], [-5.177, 2.545, 15.203], [-4.087, -1.053, 15.705], [-7.978, -0.104, 15.259], [-3.637, 1.543, 15.749], [-3.827, -3.742, 15.65], [-9.378, -1.127, 15.718], [-5.449, -2.694, 17.452], [-2.057, -0.025, 17.277], [-7.514, 0.125, 17.345], [-5.647, 2.743, 17.295], [-3.972, -1.103, 18.944], [-3.594, 1.642, 18.679], [-8.676, 1.598, 19.581], [-2.444, 0.138, 19.122], [-9.488, -1.017, 18.982], [-5.221, -2.405, 19.444], [-5.175, 2.547, 18.972], [-6.411, -4.125, 19.512], [-7.971, -0.063, 19.035], [-6.459, 3.797, 19.776], [-6.958, -1.588, 19.411], [-6.113, 1.047, 19.5], [-5.243, -1.229, 21.056], [-3.148, 0.648, 20.885], [-10.155, 2.565, 22.109], [-8.031, 1.475, 21.642], [-10.713, 5.963, 21.586], [-11.846, 0.868, 21.895], [-9.637, -0.406, 21.864], [-12.346, 3.926, 21.748], [-8.386, 4.4, 22.018], [-11.545, -2.03, 21.725], [-14.194, 2.222, 21.876], [-10.411, 4.191, 23.872], [-8.141, 2.897, 23.824], [-5.881, 1.79, 23.75], [-12.206, 2.383, 23.79], [-9.952, 1.093, 23.853], [-7.672, 0.022, 23.742], [-14.039, 0.615, 23.86], [-11.788, -0.625, 23.792], [-9.511, -1.768, 23.821], [-10.19, 2.652, 25.77], [-7.933, 1.468, 25.77], [-10.631, 5.612, 25.77], [-12.005, 0.875, 25.77], [-9.748, -0.309, 25.77], [-12.446, 3.836, 25.77], [-8.374, 4.428, 25.77], [-11.564, -2.085, 25.77], [-14.262, 2.06, 25.77], [-10.41, 4.132, 27.789], [-8.153, 2.948, 27.789], [-5.896, 1.764, 27.789], [-12.226, 2.356, 27.789], [-9.969, 1.172, 27.789], [-7.712, -0.013, 27.789], [-14.041, 0.579, 27.789], [-11.784, -0.605, 27.789], [-9.527, -1.789, 27.789]]}, "notes_on_the_results": {"known_limit": "The work to part is the strained film's, while the metal's surface energy is the unstrained one. The contact angle, the cap on the work of adhesion and any interface energy therefore mix the two, and may be biased where the strain changes the film's area by over 5%, as it does in this cell. The size of that bias wasn't calculated. The size of a negative barrier is unsure. Such a value says only that this method finds no barrier, with r²SCAN+rVV10's Fermi level above even HSE06's bulk conduction edge. Electrons can then enter the ceramic and bend its bands over 1 to 3 nm, so the value depends on the depth at which it's read, which here is the middle of a thin slab. On TiO₂ and titanates, and less so on NaTaO₃ and WO₃, a negative value may come more from the line-up than from bending, as it depends on which atoms place the edge. Which atoms place the edge correctly wasn't established."}, "run_times": ["search of a film's placings with PET-MAD (100 atoms): 150 s on 16 vCPUs (AMD EPYC).", "r²SCAN+rVV10 relaxation of a slab, 6 runs (36 to 100 atoms): 66 to 5,001 s each on 16 vCPUs (AMD EPYC, Intel Xeon).", "r²SCAN+rVV10 levels of a slab (100 atoms): 179 s on 16 vCPUs (AMD EPYC)."]}